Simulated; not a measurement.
{"title": "First ligand exchange, on α-cristobalite SiO₂(101) with 4.9 single silanols per nm²: AlH₃(NMe₃) binds at O–H and loses H as H₂", "sort": "first ligand exchange", "process": "Steps of this sort occur in a precursor's half-cycle of atomic layer deposition. These molecules and this surface are one of many combinations that were calculated for comparison, and need not be a working process.", "equation": "O–H* + AlH₃(NMe₃) → O–AlH₂(NMe₃)* + H₂", "notation": "A star marks what is bound to the surface. NMe₃ is trimethylamine.", "surface": "α-cristobalite SiO₂(101) with 4.9 single silanols per nm²", "molecules": ["AlH₃(NMe₃), trihydrido(trimethylamine)aluminium", "H₂, hydrogen"], "series": [{"series": "on several surfaces: AlH₃(NMe₃) binds at X–H and loses H as H₂", "what_changes": "the surface", "here": "α-cristobalite SiO₂(101) with 4.9 single silanols per nm²"}, {"series": "on α-cristobalite SiO₂(101) with 4.9 single silanols per nm²: a precursor of Al binds at O–H and loses H as H₂", "what_changes": "the rest of the precursor", "here": "AlH₃(NMe₃)"}], "method": {"slab": "The slab was cut from the bulk crystal, with two sheets of tetrahedra. Its lowest layers are held at the bulk's places, and their cut bonds are capped with H. Its top was annealed with the learned potential PET-MAD-S 1.6, and r²SCAN+rVV10 then chose among several forms. The cell has r²SCAN+rVV10's own lattice constants. For this record DFT relaxed all but the 40 held atoms of the slab's 112 (Si₃₂H₁₆O₆₄), in a periodic cell of 12.86 by 12.86 Å at 99° (1.63 nm²) that is 25 Å high. Any DFT that went into making the slab beforehand, as for its lattice constants, was done in our DFT code, another plane-wave PAW code.", "dft": "Plane-wave PAW DFT in VASP 6.6.1, with a cutoff of 500 eV, the Γ point alone, Gaussian smearing of 0.01 eV and a dipole correction. Each gas is one molecule in a box, at the same cutoff. The PAW datasets are VASP's Al, C_GW_new, H_GW, N_GW_new, O_GW_new and Si, whose projectors are applied in real space on slabs. Structures were converged on r²SCAN+rVV10's own forces, to 0.03 eV/Å unless a doubt says otherwise, by our optimiser, in which a learned potential only chooses the next point, or for some of this step's minima by a preconditioned L-BFGS on DFT's forces alone. Each energy is then a single point from a fresh start, with its total moment held at a whole number. Where a closed shell on a slab had orbitals that polarise easily, or a narrow gap, a start with opposed moments was tried too, and a triplet if that won, if the gap was narrow or, in r²SCAN+rVV10, if one atom had filled and empty levels close together. A molecule with a small gap was tried at other total moments. Other methods began from r²SCAN+rVV10's moments, and on a slab kept an open shell's total. The lowest state is given, and that search can miss a lower one. The values in HSE06-D3(BJ), rev-vdW-DF2 and RPBE are such single points on r²SCAN+rVV10's structures, and not those methods' own minima or saddles. RPBE has no dispersion term, so can put a state that dispersion binds, as it does a large adsorbed molecule, far too high. Short launches in RPBE start each run, seed its spins, and print the charges of r²SCAN+rVV10's orbitals, which they then hold still. Their energies and forces, of which VASP can warn, aren't used.", "search": "Paths were searched with the potential PET-MAD (PET-MAD-S 1.6, learned from r²SCAN without spin), with D3(BJ) added. From 16 choices of reacting atoms it relaxed 224 poses with the bonds half made, tried to climb from 42 of them to saddles, and drove the bonds from 20 other starts, and found 49 paths, repeats included. The choices were of these sorts: at an OH bonded to one Si, with that group's own hydrogen; at an OH bonded to one Si, with the proton of a neighbour, an OH bonded to one Si; at an OH bonded to one Si, with that group's own hydrogen, from a start that also touches an OH bonded to one Si. A second learned potential made 189 further searches for saddles and relaxed 200 poses of the adsorbed gas. 8 of the lowest paths were then tried in DFT. The record gives one that runs downhill from the gas if there is one, and otherwise the lowest, preferring those without side reactions. Each saddle has a negative curvature in DFT, and was followed down on both sides. A lower path, or another reaction altogether, may exist. Any barrier between the gas and the path's start wasn't searched for in DFT.", "clusters": "A value “on a cluster” is the slab's in HSE06-D3(BJ), plus the named method's less HSE06-D3(BJ)'s on C3H16AlNOSi, which is cut from each structure around the reacting atoms, with H on its 3 cut bonds. A gas is its own cluster. Those runs are PySCF's, all-electron and scalar-relativistic (X2C), with density fitting and no counterpoise correction. The functionals are in x2c-TZVPPall with added diffuse functions, and the VV10 and rVV10 terms are evaluated on densities that were converged without them. CCSD(T) is on restricted Hartree–Fock orbitals in x2c-TZVPPall, with a frozen core, and without the empty natural orbitals that MP2 and HSE06 hardly fill. MP2 adds those orbitals and the step to x2c-QZVPPall with diffuse functions, without extrapolating. Whatever the cluster leaves out, such as most of a molecule's binding by dispersion, stays the hybrid's. As a test of the cut, the change from r²SCAN+rVV10 to HSE06-D3(BJ) in the reaction energy differs by 0.08 eV between cluster and slab, or 4% of that value. In six other cases, ωB97M-V's values on a cluster lay a mean 0.07 eV (6%) from its values on the whole slab in our DFT code, mostly binding more, and 0.19 eV (25%) for one adsorption.", "zero_point_terms": "They are harmonic, from the vibrations of 20 atoms at and around the reacting bonds, with all the others held. Each is for r²SCAN+rVV10's own states, and needn't suit a method whose value is between others. DFT's are from central differences of 0.03 Å, which soften the turning of an X–H, so that a free H₂'s or HF's reads up to about 200i cm⁻¹. "}, "known_errors": ["This sort of step missed our check against measurements. Against 4 measured apparent activation energies, of silanes with silica's OH and of water with Al–CH₃, with zero-point terms added, r²SCAN+rVV10 was off by 0.27 eV on average (31% of their mean size), and too low in 2. On the same structures the error was 0.26 eV (30%) in HSE06-D3(BJ), 0.28 eV (33%) in rev-vdW-DF2, 0.48 eV (56%) in RPBE. Of 5 differences over 0.3 eV between those cases, r²SCAN+rVV10 had the right sign in 3, and was off by 0.45 eV (55%) on average. One reference was measured in supercritical CO₂, and one is our slope through two measured rates. No barrier of a metal precursor, or on a nitride, was checked. As a rough test of energies, one molecule's ligand exchanges in r²SCAN+rVV10 released this share of a whole cycle's measured heat, which includes the film's condensation: 72% for Al₂O₃. These checks, and any counts of repeated searches, are from calculations in our DFT code, another code. On our DFT code's structures for 81 cases, VASP's barriers and energies differed from that code's by a mean 0.016 eV in r²SCAN+rVV10 (1.4% of their mean size), by 0.009 eV or less in HSE06-D3(BJ) and RPBE (under 1%), and by 0.031 eV in rev-vdW-DF2 (3%). In the 38 quickest of 64 cases that were repeated whole, r²SCAN+rVV10's values differed by a median 0.013 eV (1%). But three of those searches ended with another path or site, and had values up to fourfold, or 1.5 eV, apart.", "In 97 random steps of this kind, searched with one potential, a second search with twice the tries found a path more than 0.1 eV lower, or one with no barrier, in 16, where barriers averaged 0.9 eV. Three slower ones hadn't ended, and neither search can find a mechanism that wasn't among its routes.", "In our DFT code, a finer k-mesh moved barriers and reaction energies by under 0.01 eV on average (under 1%), and by 0.17 eV at most.", "Energies are electronic ones, extrapolated to no smearing, with no zero-point, thermal or entropy terms and no spin–orbit coupling. They hold for this slab and coverage, and the slab's size wasn't varied for this case."], "reacting_bonds": {"site_and_mechanism": "at an OH bonded to one Si, with that group's own hydrogen", "bonds_to_form": ["H109–H114", "Al113–O105"], "bonds_to_break": ["O105–H109", "Al113–H114"]}, "outcome": "Two saddles were found on the path.", "values": [{"quantity": "barrier", "definition": "The energy of saddle 1 less that of the adsorbed complex. It's the path's largest rise from a minimum to a later saddle. The path itself starts 0.10 eV above the latter, and no barrier between those two was calculated. In RPBE, another of the path's saddles or minima gives a larger value, which is the one given.", "eV": {"r²SCAN+rVV10": 0.52, "CCSD(T) on a cluster": null, "HSE06-D3(BJ)": 0.54, "rev-vdW-DF2": 0.51, "RPBE": 0.75, "ωB97M-V on a cluster": null}, "agreement": "The slab's 3 methods with dispersion span 0.03 eV, or 6% of r²SCAN+rVV10's value.", "zero_point_term_to_add_eV": {"r²SCAN+rVV10": 0.0}}, {"quantity": "saddle's energy from the gas", "definition": "The energy of saddle 1 less that of the reactants apart. It's negative where the saddle lies below the gas's level. In CCSD(T) on a cluster, RPBE and ωB97M-V on a cluster, another of the path's saddles or minima gives a larger value, which is the one given.", "eV": {"r²SCAN+rVV10": -0.37, "CCSD(T) on a cluster": -0.31, "HSE06-D3(BJ)": -0.4, "rev-vdW-DF2": -0.33, "RPBE": 0.56, "ωB97M-V on a cluster": -0.36}, "agreement": "The slab's 3 methods with dispersion agree on the sign, and span 0.07 eV, or 19% of r²SCAN+rVV10's value. RPBE, without dispersion, has the opposite sign to r²SCAN+rVV10.", "zero_point_term_to_add_eV": {"r²SCAN+rVV10": 0.06}}, {"quantity": "reverse barrier", "definition": "The energy of saddle 1 less that of the path's end. It's the largest such rise on the way back from the path's end. In CCSD(T) on a cluster, RPBE and ωB97M-V on a cluster, another of the path's saddles or minima gives a larger value, which is the one given.", "eV": {"r²SCAN+rVV10": 1.74, "CCSD(T) on a cluster": 1.85, "HSE06-D3(BJ)": 1.65, "rev-vdW-DF2": 1.67, "RPBE": 1.76, "ωB97M-V on a cluster": 1.76}, "agreement": "The slab's 3 methods with dispersion span 0.09 eV, or 5% of r²SCAN+rVV10's value.", "zero_point_term_to_add_eV": {"r²SCAN+rVV10": 0.12}}, {"quantity": "adsorption energy", "definition": "The energy of the adsorbed complex less that of the reactants apart. It's negative where the gas binds, before it reacts. Places near the reacting sites were searched, and DFT also began from the lowest pose of a separate search over the whole face.", "eV": {"r²SCAN+rVV10": -0.88, "CCSD(T) on a cluster": null, "HSE06-D3(BJ)": -0.94, "rev-vdW-DF2": -0.84, "RPBE": -0.19, "ωB97M-V on a cluster": null}, "agreement": "The slab's 3 methods with dispersion agree on the sign, and span 0.10 eV, or 11% of r²SCAN+rVV10's value. RPBE, without dispersion, has the same sign as r²SCAN+rVV10.", "zero_point_term_to_add_eV": {"r²SCAN+rVV10": 0.06}}, {"quantity": "reaction energy", "definition": "The energy of the products apart less that of the reactants apart. It's negative where the step releases energy. The surface after was relaxed from this path's end, and may not be in its lowest form.", "eV": {"r²SCAN+rVV10": -2.03, "CCSD(T) on a cluster": -2.08, "HSE06-D3(BJ)": -1.96, "rev-vdW-DF2": -1.93, "RPBE": -1.25, "ωB97M-V on a cluster": -2.03}, "agreement": "The slab's 3 methods with dispersion agree on the sign, and span 0.10 eV, or 5% of r²SCAN+rVV10's value. RPBE, without dispersion, has the same sign as r²SCAN+rVV10.", "zero_point_term_to_add_eV": {"r²SCAN+rVV10": -0.12}}, {"quantity": "reaction energy to the lowest product found", "definition": "The same equation's energy, to the lowest product of a separate search over sites and conformers, which a learned potential proposed and DFT relaxed. No path to that product was calculated. This case's series take this value. Its route or site, before it relaxed: at an OH bonded to one Si, with the proton of a neighbour, an OH bonded to one Si.", "eV": {"r²SCAN+rVV10": -2.16, "HSE06-D3(BJ)": -2.11, "rev-vdW-DF2": -2.07, "RPBE": -1.41}, "agreement": "The slab's 3 methods with dispersion agree on the sign, and span 0.09 eV, or 4% of r²SCAN+rVV10's value. RPBE, without dispersion, has the same sign as r²SCAN+rVV10."}, {"quantity": "reaction energy before anything leaves", "definition": "The energy of the path's end less that of the reactants apart.", "eV": {"r²SCAN+rVV10": -2.1, "CCSD(T) on a cluster": -2.16, "HSE06-D3(BJ)": -2.05, "rev-vdW-DF2": -1.99, "RPBE": -1.19, "ωB97M-V on a cluster": -2.12}, "agreement": "The slab's 3 methods with dispersion agree on the sign, and span 0.11 eV, or 5% of r²SCAN+rVV10's value. RPBE, without dispersion, has the same sign as r²SCAN+rVV10.", "zero_point_term_to_add_eV": {"r²SCAN+rVV10": -0.06}}, {"quantity": "desorption energy of what leaves", "definition": "The energy of the products apart less that of the path's end. It includes the surface's relaxation afterwards, and no barrier to it was searched for.", "eV": {"r²SCAN+rVV10": 0.07, "CCSD(T) on a cluster": 0.07, "HSE06-D3(BJ)": 0.09, "rev-vdW-DF2": 0.06, "RPBE": -0.06, "ωB97M-V on a cluster": 0.08}, "agreement": "The slab's 3 methods with dispersion agree on the sign, and span 0.03 eV. RPBE, without dispersion, has the opposite sign to r²SCAN+rVV10.", "zero_point_term_to_add_eV": {"r²SCAN+rVV10": -0.06}}], "rate_constants": {"about": "log₁₀ of rates in s⁻¹ over one saddle at one site, by harmonic transition-state theory. Each takes its method's energies, and r²SCAN+rVV10's quantum vibrations of the atoms that the zero-point terms cover, with those under 50 cm⁻¹ raised to that. The spread is that of the methods with dispersion. It isn't the whole error, since tunnelling, other paths, anharmonic motion and the other atoms' entropy are left out. None is given where a barrier is too low for the theory, or from a molecule that the method binds by under 3kT. They haven't been checked against measurements, and aren't rates of growth or etching.", "tables": [{"of": "From the gas over saddle 1. It's for a free site and an ideal gas at 1 Torr, and holds while adsorbed molecules mostly desorb again. None is given where they would mostly fill the site. In CCSD(T) on a cluster, RPBE and ωB97M-V on a cluster another saddle or minimum gives a larger rise, so there the step is probably slower.", "rates": [{"celsius": 100, "log10_per_second": {"r²SCAN+rVV10": 3.9, "CCSD(T) on a cluster": 3.7, "HSE06-D3(BJ)": 4.4, "rev-vdW-DF2": 3.3, "RPBE": -7.5, "ωB97M-V on a cluster": 4.3}, "spread_in_decades": 1.1}, {"celsius": 200, "log10_per_second": {"r²SCAN+rVV10": 3.1, "CCSD(T) on a cluster": 2.9, "HSE06-D3(BJ)": 3.5, "rev-vdW-DF2": 2.6, "RPBE": -5.9, "ωB97M-V on a cluster": 3.4}, "spread_in_decades": 0.9}, {"celsius": 300, "log10_per_second": {"r²SCAN+rVV10": 2.6, "CCSD(T) on a cluster": 2.4, "HSE06-D3(BJ)": 2.9, "rev-vdW-DF2": 2.2, "RPBE": -4.8, "ωB97M-V on a cluster": 2.9}, "spread_in_decades": 0.7}, {"celsius": 400, "log10_per_second": {"r²SCAN+rVV10": 2.3, "CCSD(T) on a cluster": 2.1, "HSE06-D3(BJ)": 2.5, "rev-vdW-DF2": 2.0, "RPBE": -4.1, "ωB97M-V on a cluster": 2.5}, "spread_in_decades": 0.5}]}, {"of": "From the adsorbed complex over saddle 1. The molecule can desorb instead, so this doesn't rank gases by how readily they react. In RPBE another saddle or minimum gives a larger rise, so there the step is probably slower.", "rates": [{"celsius": 100, "log10_per_second": {"r²SCAN+rVV10": 5.0, "HSE06-D3(BJ)": 4.7, "rev-vdW-DF2": 5.1, "RPBE": 3.0}, "spread_in_decades": 0.4}, {"celsius": 200, "log10_per_second": {"r²SCAN+rVV10": 6.5, "HSE06-D3(BJ)": 6.3, "rev-vdW-DF2": 6.6, "RPBE": 4.9}, "spread_in_decades": 0.3}, {"celsius": 300, "log10_per_second": {"r²SCAN+rVV10": 7.5, "HSE06-D3(BJ)": 7.3, "rev-vdW-DF2": 7.5, "RPBE": null}, "spread_in_decades": 0.2}, {"celsius": 400, "log10_per_second": {"r²SCAN+rVV10": 8.2, "HSE06-D3(BJ)": 8.0, "rev-vdW-DF2": 8.2, "RPBE": null}, "spread_in_decades": 0.2}]}]}, "notes": ["CCSD(T) on a cluster gave no energy for the adsorbed complex. That calculation wasn't run.", "ωB97M-V on a cluster gave no energy for the adsorbed complex. That calculation wasn't run.", "HSE06-D3(BJ)'s exact exchange is on VASP's coarser grid (PRECFOCK = Fast). "], "states": {"about": "All of these are r²SCAN+rVV10's, unless a key names another method. An atom's number is its place in the cell, and a bonded neighbour is any atom within about 1.3 times the sum of the covalent radii, which at a saddle can be a mere contact. Energies count from the surface before the step, with any arriving gas far away. An imaginary wavenumber is from DFT's curvature along a direction that the optimiser's model gave, so its size is roughly a lower limit. Stiff vibrations are the harmonic ones above 1300 cm⁻¹, of the atoms around the reacting bonds alone. A slab's gap and edges are those of the whole thin slab at its k-points, surface states and underside included, so they aren't the material's own. Where a molecule has no bound empty level, its LUMO is a state of its box. The dipole is the whole cell's, and is positive where its positive end is on top. Bader's charges are from VASP's smooth valence density, in basins that critic2 found, and in tests lay up to 0.23 e from those of our DFT code (about 6% of Si's, and 10% of H's). ", "in_order": [{"state": "the surface before the step", "is": "a minimum", "lengths_Å": {"O105–H109": 0.96}, "stiff_vibrations_per_cm": [3772], "bonded_neighbours_Å": {"O105": "H109 0.96, Si81 1.63", "H109": "O105 0.96"}, "bader_charges_e": {"O105": -1.47, "H109": 0.68}, "gap_eV": {"r²SCAN+rVV10": 6.71, "HSE06-D3(BJ)": 7.75}, "band_edges_from_the_vacuum_eV": {"r²SCAN+rVV10": {"highest_filled": -8.31, "lowest_empty": -1.59}, "HSE06-D3(BJ)": {"highest_filled": -9.19, "lowest_empty": -1.44}}, "dipole_e_Å": -0.1}, {"state": "the arriving gas", "is": "a molecule of AlC₃H₁₂N", "lengths_Å": {"Al113–H114": 1.6}, "bonded_neighbours_Å": {"H114": "Al113 1.60"}, "bader_charges_e": {"Al113": 2.22, "H114": -0.75}, "homo_lumo_gap_eV": {"r²SCAN+rVV10": 6.02, "HSE06-D3(BJ)": 6.27}}, {"state": "the adsorbed complex", "is": "a minimum off the path, the lowest that was found with the gas whole, which may lie at another site", "energy_eV": -0.88, "lengths_Å": {"Al113–H114": 1.62, "H114–H109": 1.61, "H116–H111": 1.61}, "bonded_neighbours_Å": {"H109": "O105 0.98", "H111": "O107 0.98", "H114": "Al113 1.62", "H116": "Al113 1.61"}, "bader_charges_e": {"H109": 0.63, "H111": 0.66, "Al113": 2.23, "H114": -0.72, "H116": -0.72, "sum over the atoms from the gas": 0.11}, "gap_eV": {"r²SCAN+rVV10": 6.23, "HSE06-D3(BJ)": 6.94}, "dipole_e_Å": 0.36}, {"state": "the path's start", "is": "a minimum", "energy_eV": -0.78, "lengths_Å": {"H109–H114": 1.53, "Al113–O105": 3.85, "O105–H109": 0.98, "Al113–H114": 1.62}}, {"state": "saddle 1", "is": "a saddle", "energy_eV": -0.37, "lengths_Å": {"H109–H114": 1.79, "Al113–O105": 2.48, "O105–H109": 0.97, "Al113–H114": 1.65}, "angles_deg": {"O105–H109–H114": 117, "Al113–H114–H109": 93, "H109–O105–Al113": 80, "H114–Al113–O105": 67}, "bonded_neighbours_Å": {"O105": "H109 0.97, Si81 1.64", "H109": "O105 0.97", "H114": "Al113 1.65"}, "bader_charges_e": {"O105": -1.52, "H109": 0.69, "Al113": 2.26, "H114": -0.71}, "gap_eV": {"r²SCAN+rVV10": 5.09, "HSE06-D3(BJ)": 5.79}, "dipole_e_Å": 0.12}, {"state": "intermediate 1", "is": "a minimum", "energy_eV": -0.42, "lengths_Å": {"H109–H114": 2.04, "Al113–O105": 2.05, "O105–H109": 0.98, "Al113–H114": 1.68}}, {"state": "saddle 2", "is": "a saddle", "energy_eV": -0.41, "lengths_Å": {"H109–H114": 1.44, "Al113–O105": 2.02, "O105–H109": 1.02, "Al113–H114": 1.75}, "angles_deg": {"O105–H109–H114": 131, "Al113–H114–H109": 79, "H109–O105–Al113": 76, "H114–Al113–O105": 73}, "bonded_neighbours_Å": {"O105": "H109 1.02, Si81 1.66, Al113 2.02", "H109": "O105 1.02", "H114": "Al113 1.75"}, "bader_charges_e": {"O105": -1.55, "H109": 0.65, "Al113": 2.29, "H114": -0.68}, "gap_eV": {"r²SCAN+rVV10": 4.81, "HSE06-D3(BJ)": 5.51}, "dipole_e_Å": 0.04}, {"state": "the path's end", "is": "a minimum", "energy_eV": -2.1, "lengths_Å": {"H109–H114": 0.75, "Al113–O105": 1.73, "O105–H109": 3.23, "Al113–H114": 3.28}, "bonded_neighbours_Å": {"O105": "Si81 1.59, Al113 1.73", "H109": "H114 0.75", "H114": "H109 0.75"}, "bader_charges_e": {"O105": -1.63, "H109": 0.03, "Al113": 2.32, "H114": -0.03}, "gap_eV": {"r²SCAN+rVV10": 5.94, "HSE06-D3(BJ)": 6.65}, "dipole_e_Å": 0.47}, {"state": "the surface after the step", "is": "a minimum", "lengths_Å": {"Al113–O105": 1.73}, "bonded_neighbours_Å": {"O105": "Si81 1.59, Al113 1.73"}, "bader_charges_e": {"O105": -1.63, "Al113": 2.32}, "gap_eV": {"r²SCAN+rVV10": 6.01, "HSE06-D3(BJ)": 6.71}, "band_edges_from_the_vacuum_eV": {"r²SCAN+rVV10": {"highest_filled": -6.97, "lowest_empty": -0.97}, "HSE06-D3(BJ)": {"highest_filled": -7.56, "lowest_empty": -0.85}}, "dipole_e_Å": 0.48}, {"state": "the leaving gas", "is": "a molecule of H₂", "lengths_Å": {"H109–H114": 0.74}, "stiff_vibrations_per_cm": [4374], "bonded_neighbours_Å": {"H109": "H114 0.74", "H114": "H109 0.74"}, "bader_charges_e": {"H109": 0.03, "H114": -0.03}, "homo_lumo_gap_eV": {"r²SCAN+rVV10": 10.86, "HSE06-D3(BJ)": 11.46}}]}, "structures": {"about": "Positions in Å of the reacting groups and the atoms that hold them, with the vacuum along +z. The slab is periodic in its plane, so two bonded atoms may be printed a cell apart. The minima and saddles are r²SCAN+rVV10's."}, "run_times": ["search for the step's paths with the learned potential PET-MAD and D3(BJ) (129 atoms): 5,989 s on 16 vCPUs (AMD EPYC).", "first guesses at the step's saddles with the learned potential PET-MAD and D3(BJ) (129 atoms): 484 s on 16 vCPUs (AMD EPYC).", "searches for saddles and their ends with a learned potential, and not DFT, 3 runs (129 atoms): 51 to 209 s each on one shared H100.", "relaxations with a learned potential, and not DFT, 2 runs (127 to 129 atoms): 39 to 48 s each on one shared H100.", "checks of the proposed structures with the learned potential PET-MAD and D3(BJ), 2 runs (129 atoms): 83 to 557 s each on 8 vCPUs (AMD EPYC).", "search for the lowest product with the learned potential PET-MAD and D3(BJ) (129 atoms): 675 s on 16 vCPUs (AMD EPYC).", "single points of a molecule or a capped cluster in HSE06-D3(BJ), ωB97M-V, r²SCAN+rVV10, in a triple-zeta basis, in PySCF, 7 runs (2 to 23 atoms): 4 to 159 s each on 8 vCPUs (AMD EPYC, Intel Xeon).", "CCSD(T) of a molecule or a capped cluster in a triple-zeta basis, with MP2 in a quadruple-zeta one, in PySCF, 3 runs (2 to 17 atoms): 4 to 91 s each on 8 vCPUs (AMD EPYC, Intel Xeon).", "CCSD(T) of a molecule or a capped cluster in a triple-zeta basis, with MP2 in a quadruple-zeta one, in PySCF, 4 runs (21 to 23 atoms): 206 to 369 s each on 16 vCPUs (AMD EPYC)."]}